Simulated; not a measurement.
{"formula": "Ca3Au2", "space_group": "R-3", "property": "orbital make-up of the electronic states", "method": {"name": "r²SCAN, with Löwdin's projections of the states", "program": "our DFT code", "known_error": "In our tests on 61 crystals, our DFT code and VASP agreed within 0.05 eV on a centre and 1 point on a share nine times in ten, but another choice of orbitals often changes a share by 10 to 60% of itself, and typically moves a centre by 0.1 eV, or by 0.3 for an early metal's d and 0.7 for a metal's p."}, "notes": ["Our DFT code projects the states on free atoms' orbitals, made orthogonal by Löwdin's method, and our own script averages over energy, so counts and shares are approximate.", "A shell's centre is the mean energy of the middle 80% of its filled states, over all its element's atoms, and its marks are the means around their 10% and 90% points. Its count includes its share of the bonds, so a formally empty shell has one too.", "Energies are from the Fermi level, and states are counted down to −12 eV. A shell may have gaps between its marks, so its centre is a mean and needn't be a level. Weight in a distant band can pull a mark far out, and the centre too.", "Densities of states are of both spins, and are converged to about 5%, except beside narrow peaks and in dips. Those at the Fermi level are averaged over about 0.1 eV, so beside a steep edge they take in its tail.", "The empty d shell of Ca is projected on for the shares, and not for the counts.", "The d shell of Ca is wide enough to take in part of the neighbours' states, so its weight at the Fermi level can be too high.", "These states are calculated without spin–orbit coupling, which would split Au 5d."], "caution": "Some of these results are doubtful; see the notes after them.", "structure": {"cell": {"a": 9.066, "c": 17.496}, "sites": [["Ca", "3a", 0, 0, 0], ["Ca", "6c", 0, 0, 0.2007], ["Ca", "18f", 0.0073, 0.2579, 0.5935], ["Au", "18f", 0.0211, 0.6147, 0.5678]], "relaxed_in": "r²SCAN", "starting_structure": "a calculated one from the Open Quantum Materials Database"}, "values": {"filled_shells": {"Au 5d": {"electrons_per_atom": 9.9, "centre_eV": -4.88, "lower_mark_eV": -5.3, "upper_mark_eV": -4.4}}, "states_at_the_fermi_level_per_eV_per_atom": 0.53, "mean_states_per_eV_per_atom_in_ranges_from_the_fermi_level": {"−1.5 to 0 eV": 0.42, "−0.3 to 0 eV": 0.54, "0 to 0.3 eV": 0.68, "0 to 1.5 eV": 0.87}, "shares_at_the_fermi_level_percent": {"Ca 3d": 48, "Au 5d": 3, "the rest": 49}, "states_at_the_fermi_level_per_eV_per_atom_of_its_element": {"Ca 3d": 0.43, "Au 5d": 0.035}}, "ground_state": {"method": "r²SCAN", "program": "our DFT code", "energy_above_hull_meV_per_atom": 0, "magnetic_order": "none"}, "notes_on_the_results": {"notes": ["Within 1.5 eV of the Fermi level the density of states, per eV and atom and averaged over about 0.1 eV, is highest (1.18) at +1.25 eV. Within 1.5 eV of the Fermi level it is lowest (0.32) at −1.15 eV.", "The rest of the states lies in shells that aren't named, such as most elements' outer s, or in no orbital, as between the atoms. At the Fermi level it is so large that the named shells are a poor description. Most metals' empty p shells aren't projected on, so their neighbours' counts and shares take in part of that weight."]}, "run_times": {"this_property": ["Our DFT code, r²SCAN single point with density of states, 2 runs (15 atoms, 5×5×5 k-mesh, 9×9×9 k-mesh for the density of states): 37 to 53 s each on 16 vCPUs (AMD EPYC).", "Of these, the runs added for the analysis of the shells (methods run: r²SCAN) used 9.9 vCPU-minutes.", "Of these, the runs added for the analysis of the Fermi level (methods run: r²SCAN) used 14 vCPU-minutes.", "A calculation may also rest on runs that weren't added for it."]}}